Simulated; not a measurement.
{"formula": "PrP3O9", "space_group": "C222_1", "property": "lattice thermal conductivity", "of": {"temperature_K": 300}, "method": {"name": "the phonons' Boltzmann equation with three-phonon, four-phonon and isotope scattering, and wave-like tunnelling between branches, on forces from r²SCAN", "program": "Our DFT code, phono3py 4.13 and FourPhonon 1.3, with our own scripts for the force constants", "known_error": "In our tests near 300 K, some in PBEsol, crystals that were too anharmonic for this method or had imaginary modes came out at 0.3 to 4 times the measured value."}, "notes": ["An element's sites are numbered in the order in which the structure lists them.", "Wavevectors q are in the reciprocal axes of the conventional cell.", "Our tests of these vibrations against measurement had no crystal with a partly filled 4f shell in the core.", "The remaining notes are on the crystal's structure and ground state.", "Pr is calculated as trivalent, with its 4f electrons held in the core, so their moment and levels are left out. Its PAW file is pslibrary's, regenerated with an added f projector that was set by agreement with VASP.", "Pr's filled 4f level can really lie above the anions' bands, and narrow the gap greatly.", "The gap in r²SCAN is usually too narrow, unless a real 4f level lies inside it."], "caution": "Some of these results are doubtful; see the notes after them.", "values": {"conductivity_W_per_m_K": null}, "structure": {"cell": {"a": 8.601, "b": 11.269, "c": 7.361}, "sites": [["Pr", "4a", 0.1241, 0, 0], ["P", "4a", 0.7482, 0, 0], ["P", "8c", 0.009, 0.3259, 0.5475], ["O", "4b", 0, 0.6233, 0.25], ["O", "8c", 0.0213, 0.1968, 0.9583], ["O", "8c", 0.1387, 0.3914, 0.0421], ["O", "8c", 0.1527, 0.3731, 0.4631], ["O", "8c", 0.1539, 0.0196, 0.3333]], "relaxed_in": "r²SCAN", "starting_structure": "a measured one from the Crystallography Open Database"}, "ground_state": {"method": "r²SCAN", "program": "our DFT code", "energy_above_hull_meV_per_atom": 0, "magnetic_order_without_4f_moments": "none"}, "notes_on_the_results": {"notes": ["The conductivity isn't settled, since the calculation gives its phonons a mean width of 12.0% of their frequencies, which is too wide for the method, whose limit is 8%. That width may be the method's error, since the crystal has stiff bonds, with phonons up to 1365 cm⁻¹, and where such bonds swing, as in a molecular ion, this method can overstate four-phonon scattering. Without four-phonon scattering, whose calculated rates are unsure once they are so high, the mean width would be 3.0%. The fitted force constants give no imaginary phonon.", "The solution itself came to 0.79 W/(m K), as a mean over directions. That and the figures below may be far off, and count as no values. In our tests, crystals that were too anharmonic mostly came out at 0.4 to 0.9 times their measured conductivities, but CuI at 4 times. The force constants were fitted to the forces in 70 randomly displaced supercells, with Born charges found by perturbation theory in our DFT code with r²SCAN.", "By direction, the solution came to 0.81 W/(m K) along a, 0.87 along b and 0.68 along c.", "The heat capacity is 1.92 MJ/(m³ K). In displacements as large as classical thermal motion's, the cubic forces are 13% of the harmonic ones. The strongest bonds set that figure, which says little of a loosely held atom. Over all the modes, most of which carry little heat, the phonons' widths are on average 12.0% of their frequencies, and would be 3.0% without four-phonon scattering. Four-phonon collisions make 48% of the scattering of those that carry the heat.", "Half of the heat is carried by phonons below 122 cm⁻¹, and nine tenths below 555, in a spectrum that reaches 1365 and whose widest gap runs from 801 to 939. Half is carried by free paths of over 0.75 nm, in modes that hold 8.5% of the heat capacity. Half is carried by phonons that are faster than 1.5 km/s, and half by those that live longer than 0.57 ps. These medians follow whichever modes still carry the heat, so more scattering can raise them.", "By frequency, in steps of 100 cm⁻¹ from zero, the shares of the heat are 42, 23, 8, 6, 6, 5, 0 and 5%, with 4% above 800. By branch, counted from the lowest at each wavevector, the first 6 carry 5, 4, 9, 3, 7 and 3%, and the other 72 together 68%.", "These are the 8 modes with the largest shares of the heat on this mesh of 210 wavevectors, each with its number of equivalent wavevectors, its frequency, speed and lifetime, and their joint share: branch 3 at q = (0, 0, 1/7), ×2, 38 cm⁻¹, 5.2 km/s, 2.9 ps, 4.1%; branch 5 at q = (0, 1/3, 0), ×2, 64 cm⁻¹, 6.1 km/s, 1.1 ps, 3.8%; branch 3 at q = (1/5, 0, 1/7), ×4, 40 cm⁻¹, 3.0 km/s, 1.6 ps, 1.7%; branch 2 at q = (0, 1/3, 1/7), ×4, 40 cm⁻¹, 4.2 km/s, 0.49 ps, 1.2%; branch 8 at q = (1/5, 1/3, 1/7), ×8, 90 cm⁻¹, 2.4 km/s, 0.77 ps, 0.8%; branch 1 at q = (0, 1/3, 1/7), ×4, 33 cm⁻¹, 2.8 km/s, 0.69 ps, 0.8%; branch 1 at q = (0, 1, 1/7), ×2, 43 cm⁻¹, 2.5 km/s, 2.7 ps, 0.7%; branch 7 at q = (1/5, 1/3, 0), ×4, 85 cm⁻¹, 4.4 km/s, 0.28 ps, 0.7%. The modes nearest Γ also stand for the longer waves that the mesh misses, so their shares, and those of the lowest frequencies, depend on the mesh. The four-phonon rates are sampled at random, so the lifetime and share of a mode that is scattered mostly that way can be far off.", "It would be 96% higher without four-phonon scattering, the same with one isotope of each element, and the same by relaxation times, which treat every collision as resisting the flow. Tunnelling between modes gives 64% of it, or 0.51 W/(m K), which is left out of the shares of the heat above. Our own correction for the longest sound waves, which phono3py's mesh samples poorly, gives 2% of the conductivity. In grains of 100 nm, whose walls scatter every phonon, it is 0.78 W/(m K), or 99% as much. That includes 0.51 W/(m K) of tunnelling, which was calculated again with the walls' scattering added to the modes' widths. Of the heat in those grains, tunnelling aside, half is carried below 123 cm⁻¹ and nine tenths below 557, and the lowest three branches carry 18%. With tunnelling, the conductivity within such a grain is 0.81 W/(m K) along a, 0.86 along b and 0.68 along c. Tunnelling isn't calculated again for the mean values without four-phonon scattering and with one isotope of each element, but is held at 0.51 W/(m K).", "By the fitted force constants, the lowest optical mode at Γ is 38 cm⁻¹, with 92% of its kinetic energy on O (35% on O3 and 30% on O4); and the lowest mode of the waves that double the cell, at q = (0, 0, 1/2), is 32 cm⁻¹, with 68% of its kinetic energy on O (35% on O4 and 16% on O2) and 25% on Pr. Under 40 cm⁻¹ the fit can be off by tens of cm⁻¹, and can hide a weak instability. A mode can be low because its atoms are heavy, so these shares needn't show which atom is held most loosely.", "At 300 K its phonons are strongly damped. Heat then also shifts their frequencies, which is left out, and can change the value by a third or more. The widths and the four-phonon share may be too high, and the conductivity too low, since the crystal has stiff bonds, with phonons up to 1365 cm⁻¹, and where such bonds swing, as in a molecular ion, this method can overstate four-phonon scattering. The 4f levels of Pr, which scatter phonons and hold heat in a real crystal, are left out.", "Its harmonic spectrum, by frozen waves, leaves it unsettled whether any mode is imaginary. The lowest came out at 9i cm⁻¹ at q = (1/3, 0, 0).", "The remaining notes are on the crystal's structure and ground state.", "Learned potentials relaxed some other structures of this formula and put them higher, and DFT didn't calculate them, so one may still be lower."]}, "run_times": {"this_property": ["Drawing of randomly displaced supercells: 4 s on 4 vCPUs (Intel Xeon).", "Our DFT code, r²SCAN single point, 74 runs: from 7 s (78 atoms, 4 k-points) to 35 s (130 atoms, 2×2×2 k-mesh) on 16 vCPUs (AMD EPYC), summing to 21 min.", "Our DFT code, r²SCAN DFPT permittivity and Born charges with their ground state (26 atoms, 36 k-points, 48-point k-mesh for the field's response in a reduced basis): 3.3 min on 16 vCPUs (AMD EPYC).", "phono3py and FourPhonon, phonon Boltzmann transport with three-phonon scattering and randomly sampled four-phonon processes, after a fit of force constants to given forces (26 atoms, 210 three-phonon q-points): 7.3 min on 16 vCPUs (Intel Xeon).", "Together these used 8.3 vCPU-hours."]}}